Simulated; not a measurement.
{"formula": "CdO", "space_group": "I4/mcm", "property": "vacancy", "of": {"defect": "Cd vacancy", "charge": 0}, "method": {"name": "r²SCAN supercell, relaxed in a fixed cell", "program": "dft", "known_error": "In 25 pure metals the vacancy's energy was 0.3 eV from the measured one on average and up to 1.1 eV off, and five vacancies other than O's in compounds with a gap were 0.2 to 1.1 eV too low; no alloy or metallic compound was checked, and of magnetic compounds only two oxides, whose O vacancies were 0.3 and 0.9 eV too high."}, "notes": ["It is in a supercell of 64 atoms that repeats every 10.8 Å.", "In the compound the chemical potential of Cd is at most its element's, and wherever it is lower, the vacancy costs less by as much.", "This functional tends to spread holes that may really be localised, with a distortion and a deep level, and no starting structure was made to localise a single one.", "Only the neutral defect was calculated, though in a crystal with a gap a charged one may cost less.", "The remaining notes are on the crystal's structure and ground state.", "The gap of an oxide of Zn, Cd, In or tetravalent Sn in r²SCAN is often half the real one."], "caution": "Some of these results are doubtful; see the notes after them.", "structure": {"cell": {"a": 7.647, "c": 4.698}, "sites": [["Cd", "8h", 0.1504, 0.6504, 0], ["O", "8h", 0.3531, 0.8531, 0]], "relaxed_in": "r²SCAN", "starting_structure": "a calculated one from the Alexandria database"}, "values": {"formation_energy_with_its_atom_put_in_its_element_eV": 4.37, "the_same_with_no_atom_moved_eV": 5.6, "element_as": "hcp Cd (space group P6_3/mmc)", "change_of_net_moment_muB": 0.0}, "ground_state": {"method": "r²SCAN", "program": "dft", "energy_above_hull_meV_per_atom": 110, "magnetic_order": "none"}, "notes_on_the_results": {"notes": ["Relaxing moves the nearest atoms: 5 O by 0.21 Å outwards on average.", "The crystal's gap in r²SCAN is 0.10 eV, and the vacancy leaves 2.0 holes in the valence band or near it. Electrons or holes crowd the band of so small a cell, and an estimate of that, 0.20 eV, has been taken off the energy. Even so, the vacancy's energy can lie 0.5 eV from a lone one's.", "A learned potential (PET-OMat) gave DFT its first guess, and found no other low minimum by pushing the atoms around this vacancy. Three further starting structures for DFT had a new bond between two of the vacancy's anions. Those gave no clearly lower form. Also relaxed: the same site from a starting structure with bonded anions, 1.39 eV higher (its largest move is O's 1.95 Å, its shortest new contact is O–O at 1.50 Å and its highest filled level lies about 0.2 eV above the valence band); the same site from a starting structure with bonded anions, 1.60 eV higher (its largest move is O's 0.98 Å and its shortest new contact is O–O at 1.55 Å); the same site from a starting structure with bonded anions, 1.64 eV higher (its largest move is O's 0.87 Å and its shortest new contact is O–O at 1.55 Å).", "The remaining notes are on the crystal's structure and ground state.", "The crystal lies 110 meV per atom above another structure of this formula, a measured one (COD 9006671) in space group Fm-3m."]}, "run_times": {"this_property": ["The learned potential PET-OMat, relaxations of a supercell with a vacancy (63 atoms, 1 defect position): 30 s on 16 vCPUs (Intel Xeon).", "r²SCAN relaxation in a fixed cell, 5 runs (16 k-points): from 36 s (64 atoms, 4 steps) to 5.3 min (63 atoms, 12 steps) on 16 vCPUs, summing to 11 min.", "r²SCAN single point, 10 runs (63 atoms): from 35 s (16 k-points) to 2.9 min (16 k-points, spin-polarised) on 16 vCPUs (Intel Xeon), summing to 17 min.", "r²SCAN single point, 2 runs (8 atoms): 21 s (128 k-points) and 44 s (288 k-points) on 4 vCPUs (Intel Xeon).", "Together these used 7.9 vCPU-hours.", "Its runs, timed or not, include those on the perfect crystal, but not any shared ones behind its element's energy."]}}